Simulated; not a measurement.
{"material": "amorphous Sn₅₉In₄₁ oxide", "nominal_atomic_percent": {"In": 14.67, "O": 64.22, "Sn": 21.11}, "how_its_cells_were_made": "The learned potential PET-MAD-S 1.6 cooled 6 melts of about 100 atoms (starting temperature 3300 to 3800 K) at 73 to 250 K/ps, with its pressure corrected to DFT's, to 45% of their starting temperature, and then to 300 K in a few ps. VASP, in r²SCAN+rVV10 without spin, then relaxed each glass's atoms and volume at 0 K. Springs kept the hot anions from pairing. So fast a quench leaves more disorder than a real glass has, and the composition may really crystallise or unmix.", "cell": "Number 6 of 6. One cell's values scatter about the glass's.", "atoms_in_the_cell": {"In": 16, "O": 66, "Sn": 21}, "structure": {"method": "A learned potential's quench, last relaxed in r²SCAN+rVV10 by our DFT code.", "cubic_cell_side_angstrom": 10.972, "positions_angstrom": {"In": [[1.97, 9.26, 1.9], [10.0, 9.08, 8.07], [7.24, 7.47, 8.71], [8.3, 4.19, 3.8], [6.93, 9.57, 5.88], [4.56, 10.88, 10.51], [2.05, 8.77, 9.52], [4.38, 5.65, 9.54], [2.73, 2.12, 2.12], [8.8, 4.05, 8.95], [7.76, 5.5, 0.78], [3.15, 4.07, 4.6], [7.42, 0.75, 8.29], [8.25, 9.6, 0.27], [1.79, 3.62, 9.34], [6.52, 2.12, 5.5]], "O": [[7.81, 9.77, 2.4], [8.0, 0.41, 6.13], [8.97, 4.09, 1.91], [9.74, 5.22, 10.6], [8.04, 5.68, 7.92], [10.87, 3.77, 8.37], [8.84, 10.51, 9.25], [6.36, 6.65, 10.47], [4.16, 6.3, 4.96], [4.94, 1.11, 6.57], [4.18, 7.87, 9.46], [6.52, 7.99, 4.63], [6.85, 2.7, 7.49], [8.76, 7.52, 1.22], [1.25, 1.6, 9.63], [8.96, 2.01, 9.03], [7.4, 5.27, 5.4], [0.41, 1.72, 6.6], [1.69, 4.22, 0.45], [5.6, 8.13, 2.3], [0.46, 8.64, 3.23], [1.8, 4.61, 6.2], [7.13, 3.95, 10.5], [6.19, 9.5, 10.77], [7.14, 5.84, 2.73], [0.99, 8.31, 0.27], [10.06, 10.63, 0.68], [2.89, 2.47, 7.81], [4.31, 3.51, 9.96], [9.29, 2.83, 5.53], [4.38, 1.46, 0.97], [4.67, 9.35, 5.72], [9.23, 7.46, 4.28], [5.07, 4.77, 7.87], [3.69, 4.0, 2.49], [2.37, 5.56, 8.81], [3.49, 9.37, 0.47], [10.52, 5.81, 6.99], [5.92, 0.15, 4.21], [1.67, 5.29, 3.59], [7.11, 1.22, 0.88], [3.21, 1.88, 4.17], [5.69, 7.27, 7.27], [2.59, 8.15, 7.44], [0.24, 6.1, 1.67], [9.12, 1.02, 3.4], [10.32, 2.19, 0.54], [1.66, 0.36, 1.59], [3.92, 6.21, 0.5], [6.92, 2.61, 3.56], [6.32, 9.75, 7.94], [0.39, 7.52, 8.8], [4.98, 3.72, 5.58], [10.09, 5.09, 4.63], [0.57, 10.34, 8.81], [10.44, 9.97, 6.16], [5.67, 1.34, 9.41], [0.68, 2.76, 2.67], [0.44, 0.29, 4.09], [2.98, 7.44, 2.62], [3.37, 10.44, 8.75], [3.06, 9.7, 3.84], [8.98, 8.07, 9.76], [1.01, 7.52, 5.49], [8.4, 8.21, 6.93], [2.31, 10.68, 6.18]], "Sn": [[10.33, 0.88, 9.98], [4.85, 2.75, 7.94], [7.23, 0.72, 2.77], [8.89, 6.42, 6.08], [1.81, 0.75, 7.84], [5.6, 5.58, 6.14], [1.45, 6.47, 7.26], [3.94, 0.25, 5.02], [4.99, 7.96, 0.42], [4.45, 8.89, 7.68], [9.92, 0.87, 5.39], [2.6, 5.57, 1.83], [0.17, 6.66, 3.75], [10.92, 3.79, 6.35], [10.78, 0.93, 2.19], [1.08, 9.52, 4.98], [10.8, 4.01, 1.26], [7.65, 7.78, 2.97], [10.43, 7.11, 10.86], [5.81, 2.59, 0.09], [4.42, 8.02, 3.97]]}}, "density": {"method": "The volume that VASP's r²SCAN+rVV10 gave after the learned potential's quench.", "known_error": "It was 4% from the measured density (root mean square) in 45 oxide glasses and dense films.", "g_per_cm3": 6.77}, "thermal_conductivity": {"method": "Calculated by the harmonic theory of Allen and Feldman, in r²SCAN+rVV10 without spin, by our plane-wave PAW DFT code. That relaxed the cell's atoms again at its volume, to 0.003 eV/Å, and found its force constants by perturbation theory, at 500 eV and Γ. They were interpolated to 4×4×4 wavevectors, with the long-ranged forces of the Born charges. A mode's diffusivity sums its couplings to the others by the heat flux, and we gave that sum's delta function a Gaussian's standard deviation of 1 meV, which is four spacings of the lower half of the modes. The modes have Bose–Einstein statistics, and the structure is frozen at every temperature. Anharmonicity, the long free paths of sound waves, any electrons' heat and a film's interfaces are left out.", "known_error": "It usually reads low, and it failed its check on films. For about 55 bulk oxide glasses at room temperature, it gave a median 0.8 of the measured value, and 0.65 to 1.1 for eight in ten. About a quarter of those were measured as diffusivities, which we multiplied by our own heat capacities. For 19 oxide and nitride films the median was 0.8 too, but that range was 0.5 to 1.6, and it predicted the changes between one laboratory's films no better than assuming none. In–Zn and In–Ga–Zn oxides read 0.45 to 0.75, and no oxide of Hf or Zr could be checked. Other temperatures are nearly unchecked, and the cold values can be much lower still, as Si₃N₄'s was at 100 K.", "at_300_k_w_per_m_k": 0.839, "along_x_y_and_z_at_300_k_w_per_m_k": [0.788, 0.895, 0.833], "by_temperature_w_per_m_k": {"100 K": 0.448, "150 K": 0.601, "200 K": 0.709, "250 K": 0.786, "300 K": 0.839, "400 K": 0.904, "500 K": 0.939, "600 K": 0.96}}, "dielectric_response": {"method": "Perturbation theory in r²SCAN+rVV10 by our DFT code, on a shifted 2×2×2 mesh, with the ions' part from the harmonic modes at Γ. One soft mode can dominate that part in a cell.", "known_error": "These weren't themselves checked against measurements. In 356 oxide cells both constants were a median 2% above those of a method in VASP, whose static constant erred by about 25% against measured oxides. That one was 1.6 to 1.8 times too high for five of nine films with much La or Zr, and only 0.4 to 0.6 of the four highest measured constants, those of Nb₂O₅, SrTa₂O₆, LaLuO₃ and a bismuth borate.", "electronic_dielectric_constant": 4.42, "static_dielectric_constant": 14.5, "mean_born_charges_e": {"In": 3.37, "O": -2.12, "Sn": 4.08}}, "notes_on_the_results": {"remarks": ["2 of the 6 melts showed Bragg peaks at first, and ended amorphous only when cooled again, faster."]}, "run_times": ["r²SCAN+rVV10 relaxation, perturbation theory with a field and Allen–Feldman sums in our DFT code (103 atoms): 710 s on 16 vCPUs (AMD EPYC)."]}